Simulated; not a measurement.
{"formula": "C4H12AuN", "space_group": "P4/nmm", "property": "Bader charges", "method": {"name": "r²SCAN+rVV10, with Bader's analysis of the density", "program": "our DFT code", "known_error": "In our tests on over 100 crystals, our DFT code's and VASP's mean charges of an element differed by 0.01 e in the median, and by about 0.3 e at most, in perchlorates, where our DFT code's match a calculation with all the electrons."}, "notes": ["A Bader charge is not an oxidation state: in a salt it's usually smaller, and in an alloy it also counts how the atoms share the space.", "Our own script averages the atoms' charges, and gives any maximum of the density on a bond between two like atoms of a non-metal or metalloid to those atoms.", "The values leave out spin–orbit coupling.", "The remaining notes are on the crystal's structure and ground state.", "In a crystal of molecules, the gap in r²SCAN+rVV10 was typically 35 to 45% narrower than by G₀W₀ in our tests.", "With spin–orbit coupling a gap in r²SCAN+rVV10 is usually too narrow, so it needn't be nearer the real one than the gap without."], "values": {"mean_charges_e": {"N": -1.06, "H": 0.07, "Au": -0.69, "C": 0.21}, "mean_basin_volumes_Å3": {"N": 7.2, "H": 5.5, "Au": 41.2, "C": 8.9}}, "structure": {"origin_choice": 2, "cell": {"a": 7.489, "c": 5.351}, "sites": [["N", "2a", 0.75, 0.25, 0], ["H", "8i", 0.25, 0.0297, 0.0411], ["H", "16k", 0.0918, 0.63, 0.7223], ["Au", "2c", 0.25, 0.25, 0.638], ["C", "8i", 0.25, 0.5879, 0.1623]], "relaxed_in": "r²SCAN+rVV10", "starting_structure": "a measured one from the Crystallography Open Database"}, "ground_state": {"method": "r²SCAN+rVV10", "program": "our DFT code", "energy_above_hull_meV_per_atom": 198, "magnetic_order": "none"}, "run_times": {"this_property": ["Our DFT code, r²SCAN+rVV10 single point with Bader charges (36 atoms, 175 k-points): 12 s on 16 vCPUs (Intel Xeon)."]}}